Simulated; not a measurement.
{"formula": "BaAg2SiF8", "space_group": "P2/m", "property": "electronic permittivity and Born charges", "method": {"name": "HSE06 perturbation theory, with the ions held, on the structure from r²SCAN", "program": "dft", "known_error": "In our tests of HSE06 on 19 crystals without moments, the electronic permittivity was typically 2% from the measured one, and at worst 35% too low."}, "notes": ["The indices and the reflectance, at normal incidence, hold well below the gap and above the vibrations, and the polarisability is by Clausius and Mossotti's relation. A single permittivity is a mean over directions, and the single index and the reflectance follow from the mean electronic permittivity. The principal indices are listed lowest first, and the birefringence is their spread.", "Tensors have x along a and y in the plane of a and b, and a Born tensor is that of the atom at its site's listed position, with a row for each direction of the field. An element's sites are numbered in the structure's order.", "The structure's stability wasn't tested in HSE06.", "The remaining notes are on the crystal's structure and ground state.", "r²SCAN puts Cu's and Ag's filled d levels too high, so such a compound's gap is typically 1 to 2 eV too narrow, and can close."], "values": {"electronic_permittivity": 2.28, "refractive_index": 1.51, "principal_refractive_indices": [1.499, 1.51, 1.524], "birefringence": 0.025, "reflectance_below_the_gap": 0.041, "electronic_polarisability_Å3_per_formula_unit": 12.7, "electronic_permittivity_tensor": [[2.26, 0, 0.02], [0, 2.32, 0], [0.02, 0, 2.26]], "born_charges_e": [{"site": "Ag", "mean": 1.3, "tensor": [[0.97, 0, -0.16], [0, 1.55, 0], [-0.19, 0, 1.38]]}, {"site": "Ba", "mean": 2.66, "tensor": [[3.07, 0, 0], [0, 2.61, 0], [0.01, 0, 2.3]]}, {"site": "Si", "mean": 3.69, "tensor": [[3.54, 0, 0.16], [0, 3.84, 0], [0.34, 0, 3.7]]}, {"site": "F1", "mean": -1.24, "tensor": [[-1.33, 0, 0.09], [0, -1.19, 0], [0.11, 0, -1.2]]}, {"site": "F2", "mean": -1.06, "tensor": [[-1.04, 0, -0.42], [0, -0.99, 0], [-0.43, 0, -1.16]]}, {"site": "F3", "mean": -1.08, "tensor": [[-0.95, -0.13, 0.21], [-0.15, -1.3, 0.22], [0.17, 0.21, -1.01]]}]}, "structure": {"cell": {"a": 4.497, "b": 7.4, "c": 5.421, "beta": 98.99}, "sites": [["Ag", "2i", 0, 0.2618, 0], ["Ba", "1g", 0.5, 0, 0.5], ["Si", "1h", 0.5, 0.5, 0.5], ["F", "2m", 0.0488, 0, 0.7603], ["F", "2n", 0.1703, 0.5, 0.302], ["F", "4o", 0.375, 0.3348, 0.677]], "relaxed_in": "r²SCAN", "starting_structure": "a calculated one from the Alexandria database"}, "ground_state": {"method": "r²SCAN", "program": "dft", "energy_above_hull_meV_per_atom": 95, "magnetic_order": "none"}, "run_times": {"this_property": ["HSE06 single point (12 atoms, 24 k-points): 7 s on 16 vCPUs (AMD EPYC).", "HSE06 DFPT permittivity and Born charges with their ground state (12 atoms, 24 k-points, further k-points of its own for the field's response): 36 s on 16 vCPUs (AMD EPYC).", "Together these used 11 vCPU-minutes."]}}